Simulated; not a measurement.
{"formula": "LaCo2Al5", "space_group": "Immm", "property": "electric field gradients and quadrupole couplings", "method": {"name": "r²SCAN", "program": "dft", "known_error": "In our tests on 74 crystals, 83 quadrupole couplings of various elements lay typically 10% from the measured ones, and within 25% four times in five, though small ones can be far off."}, "notes": ["The gradients are for atoms at rest. Vzz is the tensor's principal value of largest size. A coupling is the size of eQVzz/h, for the isotope's tabulated quadrupole moment Q (Stone, IAEA, INDC(NDS)-0833, 2021). A site's number counts its element's sites in the structure's order.", "The remaining notes are on the crystal's structure and ground state.", "r²SCAN puts the magnetic metals Cr, Fe and Co too low in energy beside many of their compounds, so one that has been made can seem unstable, most of all where that element is among its competing phases."], "caution": "Some of these results are doubtful; see the notes after them.", "structure": {"cell": {"a": 3.988, "b": 7.027, "c": 9.651}, "sites": [["La", "2a", 0, 0, 0], ["Co", "4j", 0.5, 0, 0.2654], ["Al", "2d", 0.5, 0, 0.5], ["Al", "8l", 0, 0.1882, 0.3351]], "relaxed_in": "r²SCAN", "starting_structure": "a calculated one from the Alexandria database"}, "values": {"sites": {"La": {"Vzz_1e21_V_per_m2": 13.7, "asymmetry": 0.14, "isotope": "139La", "quadrupole_coupling_size_MHz": 68.1, "highest_NQR_line_MHz": 14.6}, "Co": {"Vzz_1e21_V_per_m2": -1.15, "asymmetry": 0.41, "isotope": "59Co", "quadrupole_coupling_size_MHz": 11.7, "highest_NQR_line_MHz": 2.46}, "Al1": {"Vzz_1e21_V_per_m2": -5.4, "asymmetry": 0.1, "Vzz_axis": "along c (towards a neighbouring Co)", "isotope": "27Al", "quadrupole_coupling_size_MHz": 19.1, "highest_NQR_line_MHz": 5.73}, "Al2": {"Vzz_1e21_V_per_m2": 2.32, "asymmetry": 0.49, "Vzz_axis": "along c", "isotope": "27Al", "quadrupole_coupling_size_MHz": 8.22, "highest_NQR_line_MHz": 2.36}}}, "ground_state": {"method": "r²SCAN", "program": "dft", "energy_above_hull_meV_per_atom": 40, "magnetic_order": "none"}, "notes_on_the_results": {"notes": ["By Löwdin's projections, Al1's p orbital along the axis of Vzz holds 0.85 electrons, and the two across it 0.66 each on average; Al2's p orbital along the axis of Vzz holds 0.71 electrons, and the two across it 0.77 each on average. These counts move charge from anions to cations, so they compare only between sites with like neighbours, and to about 0.03 electron. In our tests an imbalance of under 0.2 electron followed the gradient poorly.", "At La and Co, a coarser mesh of k-points may change the gradient by up to a quarter, or by 0.04 × 10²¹ V/m² where it is small."]}, "run_times": {"this_property": ["r²SCAN single point with electric field gradients, 2 runs (8 atoms): 10 s (1,536 k-points) and 23 s (3,600 k-points) on 16 vCPUs (AMD EPYC).", "r²SCAN single point (8 atoms, 675 k-points): 21 s on 4 vCPUs (AMD EPYC).", "Together these used 10 vCPU-minutes."]}}